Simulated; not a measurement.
{"title": "The binding of O–S pairs in Cu", "host": {"structure": "face-centred cubic", "space_group": "Fm-3m (225)", "sites_in_the_supercell": 108, "its_shortest_side_Å": 10.7}, "method": "Plane-wave PAW DFT in VASP 6.6.1, at 0 K and with no zero-point energy, in one periodic supercell of the ideal crystal. The learned potential PET-MAD proposed starts, and r²SCAN relaxed them. PBEsol and RPBE are single points on those structures, scaled to each one's own volume, and might themselves prefer others. All three share r²SCAN's corrections for a denser k-mesh and for elastic images. Relaxations were at a fixed lattice, at 420 eV on a 2×2×2 shifted mesh. The pairs' began shaken, and any symmetry that they nearly ended with was then made exact. The guests' values are from final single points at 500 eV, on a 4×4×4 shifted mesh, with Gaussian smearing of 0.2 eV extrapolated to none. The denser mesh is 6×6×6 shifted, with r²SCAN's density held, so VASP warns of its stress and forces, which aren't used. The potential relaxed 33 placings of the pair, and r²SCAN 4 of those: the nearest few, and the potential's lowest. So a lower form, or a bound one further apart, can have been missed. Of the forms that the potential's lowest led to, 1 lay over 0.12 eV above r²SCAN's lowest at the relaxations' settings, and went no further. Sites are compared without the correction for images, with a replaced atom going to the bulk. No run with a guest had spin.", "definitions": "A binding energy is the total energy of the two lone guests' cells, less that of the pair's cell and the perfect one, so it's positive where they attract. It's corrected for each cell's elastic energy with its periodic images, by point dipoles in an anisotropic continuum, from r²SCAN's stresses and stiffness in all three methods. Each guest is on the site that r²SCAN found lowest for it alone, of those listed as tried, and may shift in a pair. Only the lowest place of each sort is given, and another, such as a second kind of void, can lie within 0.03 eV. The host lacks only the atoms that the guests replace. No further vacancy, antisite or third guest takes part, and nothing precipitates, though any of those may lie far lower. Spins are collinear, with no spin–orbit coupling. A relaxation volume is that by which the free crystal would swell, and a moment is that in the atom's own sphere. A guest's neighbours are the host's atoms up to 0.35 Å beyond its nearest. A lone guest's offset of under 0.1 Å from its site may only be left from a shaken start.", "lab_check": "Pairs of a substitutional and an interstitial guest missed our mark against measurements. For O with Ti, V and Ta in Nb, r²SCAN binds too weakly by 0.19, 0.14 and 0.24 eV (27, 25 and 80%), so its mean error is 37% of their mean binding, where the mark was 30%. The signs and the order are right. Those measurements (Lauf and Altstetter, Acta Metall. 27, 1979) rest on a model of trapping in alloys of a few per cent. No other host, and no interstitial but O, was checked.", "known_errors": "The cell's size is probably the largest error. Going from 108 to 256 atoms moved r²SCAN's binding energy of the closest pair by 0.004 eV (2%) for Al–Al in Cu and 0.005 (10%) for Cu–Cu in Al, but by 0.08 (48%) for Ti–O in Al, whose greatest fell by 0.06 (60%). So one of under about 0.1 eV may be the cell's, even where the methods agree. Relaxing at the coarser settings can leave 0.02 eV, which is 20% of a weak binding of 0.1 eV. In five cases, denser meshes moved r²SCAN's by up to 0.024 eV (at most 14% of a case's largest), and the other two methods', with the shared correction, by up to 0.04 (at most 42%). In two, a higher cutoff with harder datasets moved them by up to 0.008 eV (5%). Those tests moved a lone guest's relaxation volume by up to 1.3 Å³ (20%). A harder search with the same potential, from another seed, found no lower pair in 6 of 6 cases. All these tests were in Al or Cu, but for one of the self-consistent mesh in Mo. Halving the smearing moves a binding energy by 0.005 eV on average (5% of a weak one), and by up to 0.025. No second code has repeated these values.", "host's_volume_per_atom_Å³": {"r²SCAN": 11.39, "PBEsol": 11.31, "RPBE": 12.41}, "lone_guests_in_r²SCAN": {"O": {"site": "between the sites", "other_sites_tried_eV_above_it": {"off-centre in a vacancy of Cu": 0.25}, "neighbours_Å": "6 Cu at 1.97", "Bader_charge": -1.14, "relaxation_volume_Å³": 11.6, "principal_elastic_dipoles_eV": [11.8, 11.8, 11.8]}, "S": {"site": "in place of Cu", "other_sites_tried_eV_above_it": {"between the sites": 2.01}, "neighbours_Å": "2 Cu at 2.53, 1 Cu at 2.54, 2 Cu at 2.55, 2 Cu at 2.56, 2 Cu at 2.58, 1 Cu at 2.59, 2 Cu at 2.60", "off_its_site_Å": 0.05, "Bader_charge": -0.75, "relaxation_volume_Å³": 4.1, "principal_elastic_dipoles_eV": [4.2, 4.2, 4.2]}}, "pairs": [{"distance_Å": 2.64, "binding_energy_eV": {"r²SCAN": 0.229, "PBEsol": 0.182, "RPBE": 0.253}, "of_which_the_corrections_eV": {"for_images": 0.034, "to_the_densest_mesh": 0.009}, "r²SCAN": {"shared_neighbours": 0, "change_in_relaxation_volume_Å³": 1.9, "host's_largest_move_Å": 0.29, "O": {"neighbours_Å": "1 Cu at 1.90, 4 Cu at 1.94", "Bader_charge": -1.11}, "S": {"neighbours_Å": "4 Cu at 2.25", "off_its_site_Å": 0.68, "Bader_charge": -0.7}}}, {"distance_Å": 3.19, "binding_energy_eV": {"r²SCAN": 0.249, "PBEsol": 0.192, "RPBE": 0.218}, "of_which_the_corrections_eV": {"for_images": 0.023, "to_the_densest_mesh": -0.009}, "r²SCAN": {"shared_neighbours": 0, "host's_largest_move_Å": 0.26, "O": {"neighbours_Å": "3 Cu at 1.93, 3 Cu at 2.03", "Bader_charge": -1.15}, "S": {"neighbours_Å": "3 Cu at 2.37, 6 Cu at 2.59", "off_its_site_Å": 0.28, "Bader_charge": -0.74}}}, {"distance_Å": 3.85, "binding_energy_eV": {"r²SCAN": -0.001, "PBEsol": -0.006, "RPBE": 0.008}, "of_which_the_corrections_eV": {"for_images": 0.02, "to_the_densest_mesh": -0.015}, "r²SCAN": {"shared_neighbours": 1, "change_in_relaxation_volume_Å³": 0.2, "host's_largest_move_Å": 0.25, "O": {"neighbours_Å": "1 Cu at 1.94, 3 Cu at 1.97, 2 Cu at 2.00", "Bader_charge": -1.14}, "S": {"neighbours_Å": "1 Cu at 2.41, 1 Cu at 2.42, 2 Cu at 2.49, 2 Cu at 2.50, 1 Cu at 2.58, 2 Cu at 2.65, 2 Cu at 2.71, 1 Cu at 2.75", "off_its_site_Å": 0.18, "Bader_charge": -0.75}}}], "greatest_binding_energy_of_these_eV": {"r²SCAN": 0.249, "PBEsol": 0.192, "RPBE": 0.253}, "the_methods'_agreement": {"the_closest_form": "attracts in r²SCAN, PBEsol and RPBE", "each_method's_lowest_form": "attracts in r²SCAN, PBEsol and RPBE", "methods_that_prefer_another_form_than_r²SCAN's_by_over_0.02_eV": ["RPBE"]}, "pairing_constant": {"about": "The number of pairs over the product of the lone guests' numbers, all three counted per host atom, in a dilute solution at equilibrium. It's summed over the listed forms that bind, each by its number of orientations, and has no vibrational or magnetic entropy, so it's good only to an order of magnitude at best. It's less sure where a lone guest rattles on its site, as F does in Cu, whose 24 orientations could as well count as one. The guests may not move fast enough to reach it.", "log10_at_100_°C": {"r²SCAN": 4.4, "PBEsol": 3.7, "RPBE": 4.4}, "log10_at_400_°C": {"r²SCAN": 3.0, "PBEsol": 2.6, "RPBE": 2.9}}, "atoms_near_r²SCAN's_lowest_pair_Å": "O 0.00 0.00 0.00; S 1.84 1.84 -1.84; Cu -0.19 -0.19 -1.91; Cu 1.91 -0.19 0.19; Cu -0.19 1.91 0.19; Cu -2.03 -0.11 0.11; Cu -0.11 -2.03 0.11; Cu -0.11 -0.11 2.03; Cu 3.51 3.51 -1.68; Cu 3.51 1.68 -3.51; Cu 1.68 3.51 -3.51; Cu 3.51 -0.14 -1.70; Cu 3.51 1.70 0.14; Cu -0.14 3.51 -1.70; Cu 1.70 3.51 0.14; Cu 1.70 -0.14 -3.51; Cu -0.14 1.70 -3.51; Cu -1.94 1.70 -1.70; Cu 1.70 -1.94 -1.70; Cu 1.70 1.70 1.94; Cu -1.94 -1.94 -1.71; Cu -1.94 1.71 1.94; Cu 1.71 -1.94 1.94; Cu -1.91 -1.91 1.91", "run_times": ["a reference's energy against its size, by r²SCAN in VASP (1 atoms): 138 s on 32 vCPUs (AMD EPYC).", "a reference's energy against its size, by PBEsol in VASP (1 atoms): 50 s on 32 vCPUs (AMD EPYC).", "a reference's energy against its size, by RPBE in VASP (1 atoms): 55 s on 32 vCPUs (AMD EPYC).", "a relaxation by r²SCAN at the quick settings, in VASP, 14 runs (108 to 109 atoms): 539 to 5,120 s each on 32 vCPUs (AMD EPYC, Intel Xeon).", "the strained host, for its stiffness, by r²SCAN in VASP, 6 runs (1 atoms): 391 to 592 s each on 32 vCPUs (AMD EPYC).", "tests of the perfect cell for a distortion and a moment, by r²SCAN in VASP (108 atoms): 4,659 s on 32 vCPUs (AMD EPYC).", "a single point by r²SCAN at the final settings, and on a denser mesh with its density held, in VASP, 10 runs (108 to 109 atoms): 1,331 to 7,626 s each on 32 vCPUs (AMD EPYC).", "a search with the learned potential PET-MAD, 8 runs: 43 to 152 s each on 8 vCPUs (AMD EPYC, Intel Xeon).", "a single point by PBEsol at the final settings, in VASP, 6 runs (108 to 109 atoms): 366 to 2,137 s each on 32 vCPUs (AMD EPYC, Intel Xeon).", "a single point by RPBE at the final settings, in VASP, 6 runs (108 to 109 atoms): 449 to 3,473 s each on 32 vCPUs (AMD EPYC)."]}